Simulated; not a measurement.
{"formula": "Fe2Co3Ge", "space_group": "P-3m1", "property": "magnetic ground state among collinear orders", "method": {"name": "r²SCAN", "program": "dft", "known_error": "On metals of V to Ni other than oxides and halides in our tests, it told rightly whether a magnet has a net moment or is an antiferromagnet in 82 of 96, made strong magnets' net moments 14% too large on average, and gave moments to 13 of 22 that have no magnetic order."}, "notes": ["The moments are spins alone, and a site's is that within a sphere whose radius is about 0.4 of its atom's shortest bond.", "A label such as Co1 counts that element's sites, in the structure's order.", "The polarisation is averaged over about 0.1 eV.", "Moments that are too large can reverse the polarisation's sign, as they do in iron.", "r²SCAN puts the magnetic metals Cr, Fe and Co too low in energy beside many of their compounds, so one that has been made can seem unstable, most of all where that element is among its competing phases.", "In our tests r²SCAN made most magnetic metals' net moments too large, a few by over half. A weak moment can be several times too large, and even a large one may not be real."], "caution": "Some of these results are doubtful; see the notes after them.", "structure": {"cell": {"a": 4.024, "c": 4.963}, "sites": [["Fe", "2d", "1/3", "2/3", 0.1686], ["Co", "1a", 0, 0, 0], ["Co", "2d", "1/3", "2/3", 0.6731], ["Ge", "1b", 0, 0, 0.5]], "relaxed_in": "r²SCAN", "starting_structure": "a calculated one from the Alexandria database"}, "values": {"magnetic_order": "ferromagnetic", "kind_of_order_is_decided_in_this_method": true, "net_moment_μB_per_formula_unit": 10.99, "magnetisation_T": 1.84, "site_moments_μB": {"Fe": 3.14, "Co1": 1.78, "Co2": 1.69}, "spin_polarisation_at_fermi_level_percent": 72, "list_of_orders": [{"order": "parallel spins", "energy_meV_per_magnetic_atom": 0}, {"order": "spins opposed in none of the Co2–Fe pairs at 2.45 Å, all at 2.50 Å and none of the Co1–Co2 pairs at 2.83 Å", "energy_meV_per_magnetic_atom": 104}, {"order": "spins opposed in 1/4 of the Co2–Fe pairs at 2.45 Å, none at 2.50 Å and half of the Co1–Co2 pairs at 2.83 Å", "energy_meV_per_magnetic_atom": 215}]}, "ground_state": {"method": "r²SCAN", "program": "dft", "energy_above_hull_meV_per_atom": 5}, "notes_on_the_results": {"notes": ["By their coarse meshes of k-points, the list's energies can be several meV off.", "This is the lowest state found from 21 collinear starts. The list's distances and energies, per Fe or Co atom, are from rougher runs with fewer k-points, on the structure relaxed from parallel spins. With the two compared states relaxed and with the full k-points, the best other state lies 99 meV per Fe or Co atom higher. The list leaves out further states, from +282 up.", "The minority spin has a gap of 0.56 eV, with the Fermi level within 0.05 eV of its upper edge."]}}